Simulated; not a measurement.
{"formula": "Pd3Ag", "space_group": "I4/mmm", "property": "magnetic ground state among collinear orders", "method": {"name": "r²SCAN", "program": "dft", "known_error": "On metals with no moment on V to Ni or in an f shell in our tests, it told rightly whether a magnet has a net moment or is an antiferromagnet in 4 of 7, gave moments to 7 of 18 that have no magnetic order, and made weak magnets' moments several times too large. Its competing phases and elements may have used any of our builds. Put on one zero, their energies agreed within 0.13 meV per atom in nine of ten, but about one magnetic run in fifty ended in another state."}, "notes": ["The moments are spins alone, and a site's is that within a sphere whose radius is about 0.4 of its atom's shortest bond.", "A label such as Pd1 counts that element's sites, in the structure's order."], "caution": "Some of these results are doubtful; see the notes after them.", "structure": {"cell": {"a": 3.937, "c": 7.985}, "sites": [["Pd", "2a", 0, 0, 0], ["Pd", "4d", 0, 0.5, 0.25], ["Ag", "2b", 0, 0, 0.5]], "relaxed_in": "r²SCAN", "starting_structure": "a calculated one from the Alexandria database"}, "values": {"magnetic_order": "ferromagnetic", "kind_of_order_is_decided_in_this_method": false, "net_moment_μB_per_formula_unit": 0.66, "magnetisation_T": 0.12, "site_moments_μB": {"Pd1": 0.23, "Pd2": 0.23}, "spin_polarisation_at_fermi_level_percent": -57, "list_of_orders": [{"order": "parallel spins", "energy_meV_per_magnetic_atom": 0}, {"order": "no moments", "energy_meV_per_magnetic_atom": 4.2}]}, "ground_state": {"method": "r²SCAN", "program": "dft", "energy_above_hull_meV_per_atom": 15}, "notes_on_the_results": {"notes": ["By their coarse meshes of k-points, the list's energies can be several meV off.", "The polarisation is averaged over about 0.1 eV, and is negative since it favours the minority spin.", "The magnetic order is undecided, since the lowest states are too close to rank with confidence. One of them has no moments, and the values are for another. DFT often gives a metal weak moments that the real one lacks, so this one's may not be real.", "This is the lowest state found from seven collinear starts. The list's distances and energies, per Pd, are from rougher runs with fewer k-points, on the structure relaxed from parallel spins. With the two compared states relaxed and with the full k-points, the best other state lies 3.3 meV per Pd higher."]}}